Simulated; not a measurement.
{"formula": "Cs2Al2O(AsO4)2", "space_group": "P-1", "property": "electric field gradients and quadrupole couplings", "method": {"name": "r²SCAN", "program": "dft", "known_error": "In our tests on 74 crystals, 83 quadrupole couplings of various elements lay typically 10% from the measured ones, and within 25% four times in five, though small ones can be far off."}, "notes": ["The gradients are for atoms at rest. Vzz is the tensor's principal value of largest size. A coupling is the size of eQVzz/h, for the isotope's tabulated quadrupole moment Q (Stone, IAEA, INDC(NDS)-0833, 2021). A site's number counts its element's sites in the structure's order.", "The remaining notes are on the crystal's structure and ground state.", "The gap in r²SCAN is typically 20 to 30% too narrow, by our tests."], "values": {"sites": {"Cs": {"Vzz_1e21_V_per_m2": 7.68, "asymmetry": 0.46, "isotope": "133Cs", "quadrupole_coupling_size_MHz": 0.637, "highest_NQR_line_MHz": 0.134}, "Al": {"Vzz_1e21_V_per_m2": -2.45, "asymmetry": 0.03, "isotope": "27Al", "quadrupole_coupling_size_MHz": 8.67, "highest_NQR_line_MHz": 2.6}, "As": {"Vzz_1e21_V_per_m2": -10.4, "asymmetry": 0.08, "Vzz_axis": "towards a neighbouring O", "isotope": "75As", "quadrupole_coupling_size_MHz": 78.1, "highest_NQR_line_MHz": 39.1}, "O1": {"Vzz_1e21_V_per_m2": 4.25, "asymmetry": 0.2, "isotope": "17O", "quadrupole_coupling_size_MHz": 2.63, "highest_NQR_line_MHz": 0.782}, "O2": {"Vzz_1e21_V_per_m2": 12.0, "asymmetry": 0.26, "isotope": "17O", "quadrupole_coupling_size_MHz": 7.44, "highest_NQR_line_MHz": 2.2}, "O3": {"Vzz_1e21_V_per_m2": 12.5, "asymmetry": 0.18, "isotope": "17O", "quadrupole_coupling_size_MHz": 7.72, "highest_NQR_line_MHz": 2.3}, "O4": {"Vzz_1e21_V_per_m2": 14.2, "asymmetry": 0.02, "isotope": "17O", "quadrupole_coupling_size_MHz": 8.77, "highest_NQR_line_MHz": 2.63}, "O5": {"Vzz_1e21_V_per_m2": 12.2, "asymmetry": 0.24, "isotope": "17O", "quadrupole_coupling_size_MHz": 7.54, "highest_NQR_line_MHz": 2.24}}}, "structure": {"cell": {"a": 5.028, "b": 7.25, "c": 8.212, "alpha": 95.26, "beta": 107.07, "gamma": 108.25}, "sites": [["Cs", "2i", 0.2141, 0.801, 0.6538], ["Al", "2i", 0.1659, 0.2329, 0.9751], ["As", "2i", 0.375, 0.6481, 0.2253], ["O", "1a", 0, 0, 0], ["O", "2i", 0.0431, 0.6805, 0.1926], ["O", "2i", 0.2887, 0.3984, 0.1777], ["O", "2i", 0.4017, 0.2492, 0.5745], ["O", "2i", 0.5075, 0.7516, 0.0736]], "relaxed_in": "r²SCAN", "starting_structure": "a calculated one from the Materials Cloud three-dimensional crystals database, as copied in the data set Massive Atomic Diversity"}, "ground_state": {"method": "r²SCAN", "program": "dft", "energy_above_hull_meV_per_atom": 0, "magnetic_order": "none"}, "notes_on_the_results": {"notes": ["By Löwdin's projections, As's p orbital along the axis of Vzz holds 0.66 electrons, and the two across it 0.66 each on average. These counts move charge from anions to cations, so they compare only between sites with like neighbours, and to about 0.03 electron. In our tests an imbalance of under 0.2 electron followed the gradient poorly."]}, "run_times": {"this_property": ["r²SCAN single point with electric field gradients (15 atoms, 168 k-points): 10 s on 16 vCPUs (AMD EPYC).", "r²SCAN single point (15 atoms, 168 k-points): 14 s on 16 vCPUs (AMD EPYC).", "Together these used 6.4 vCPU-minutes."]}}